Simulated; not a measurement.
{"material": "amorphous SiO₂/largely crystalline HfO₂ with an oxide layer of 75% Lu and 25% Pm", "family": "dipole layers between amorphous silica and largely crystalline hafnia", "design": {"dopant": "Pm", "codopant": "Lu", "share": 75}, "added_cations_1e14_per_cm2": {"Lu": 5.44, "Pm": 1.81}, "method": "Learned potentials made this structure. NEP89 quenched the two films, and PET-MAD relaxed them, and then, with every mass set to 25 u, melted the middle of the stack at 5000 K, held it at 3200 K for 4.5 ps, cooled it to 1400 K in 9 ps and then to 100 K, and relaxed it. r²SCAN in our DFT code at 500 eV (PAW, Γ point, dipole correction) then relaxed it for up to 12 steps, towards 0.12 eV/Å. Atoms tagged 0 stayed where the potentials put them, and those tagged 2 moved as one body. The undoped stacks' and crystalline oxides' values were calculated beforehand in our DFT code, with the same PAW files. A threshold shift is the vacuum step of a blank, which is the same stack with a layer of HfO₂, less this stack's. The learned potential is poor for open 4f shells, so it melted La in place of Pm, and only the DFT relaxation tells the two apart. There Pm is trivalent, with its 4f electrons held in the core, so their levels are left out of the gap.", "check_against_measurements": "This method missed its check: for six elements, differences between mean shifts were 0.32 V off, where 0.25 was allowed and predicting no change gives 0.44. That supports a large change's direction, and not its size. The other quantities are unchecked. No measured shift was compared for Lu. No measured shift was compared for Pm.", "limits": "There is no silicon channel, gate metal or fixed charge, and the layer was put at the interface by hand. The potentials have no explicit long-range electrostatics. PET-MAD's energies favour large dipoles more than r²SCAN's do, so it probably exaggerates differences between layers. The slab's free faces can set its gap. The melt's height is fixed by an assumed volume for each oxide, which the added thickness mostly repeats.", "note": "This is one small glass. Its step scatters from glass to glass by 0.6 to 1.2 V, depending on the layer, so only the mean of many is a prediction. A state's shares are as our DFT code divides it among the atoms, and another division would give other shares.", "caution": "Some of these results are doubtful; see the notes after them.", "zero_of_the_shifts": "The blank only adds HfO₂ to HfO₂, which should shift nothing, yet its vacuum step lies 0.26 ± 0.05 V from that of the stack with no layer, for an unknown cause. So the zero of these shifts is unsure by about that much, and those from the blank were mostly more negative than the measured ones.", "threshold_shift_of_all_cells_V": {"mean": -0.288, "standard_error": 0.068, "cells": 128, "mean_from_the_stack_with_no_layer": -0.024}, "r2SCAN": {"vacuum_step_hafnia_less_silica_eV": -0.844, "slab_gap_eV": 3.852, "highest_filled_state_shares": {"Si": 0.01, "O": 0.94, "Hf": 0.04, "Lu": 0.02, "Pm": 0.0}, "lowest_empty_state_shares": {"Si": 0.0, "O": 0.46, "Hf": 0.51, "Lu": 0.02, "Pm": 0.0}, "threshold_shift_V": -0.529, "largest_force_left_eV_per_angstrom": 0.098, "dopants": {"Lu": {"effective_coordination_number": 4.98, "oxygen_bond_angstrom": 2.192, "share_of_its_oxygens_on_Si": 0.43, "share_of_its_oxygens_on_Hf": 0.48}, "Pm": {"effective_coordination_number": 5.77, "oxygen_bond_angstrom": 2.4, "share_of_its_oxygens_on_Si": 0.36, "share_of_its_oxygens_on_Hf": 0.64}}, "Si_O_Si_bridges": 40, "oxygens_on_one_Si": 16, "O_O_bonds": 0}, "structure_from_the_learned_potentials": {"cell_angstrom": [10.5, 10.5, 29.0], "elements": "Si Si Si O Si O Si O O O O Si Si Si Si O O Si O Si Si O O Si O Si O O Si O O Si O Si O Si Si O Si Si Si O O O O O O O O Si O O O O Si O O O O O O O O O O O O O O O O O O Hf Hf O O O O O O O O O Hf O O O O O O O O Hf O O O Hf O Hf O O Hf O Hf Hf Hf O O O Hf O O Hf Hf O O Hf O O Hf Hf O O O Hf Hf O O Hf Hf O Hf O O O O Hf Hf O O Hf O O O O Lu O O O Lu Pm O O Lu Pm O O O Lu O Lu Lu O", "tags": "10111100011101110101110110100110100001000111000001010100100100000101011121111211211122212221211122121122112222222211222211212111121121211212122111111111111111111111", "positions_angstrom": [[2.118, 5.447, 14.546], [4.583, 10.281, 6.136], [4.567, 6.039, 10.572], [0.286, 0.268, 13.915], [0.53, 1.859, 14.176], [8.314, 4.03, 10.129], [7.96, 3.932, 8.522], [3.571, 0.845, 5.378], [2.392, 4.998, 7.64], [1.828, 2.1, 13.148], [5.698, 6.816, 9.676], [9.592, 10.312, 10.852], [2.43, 1.911, 5.895], [4.06, 7.374, 15.984], [4.906, 2.88, 10.563], [3.035, 0.594, 9.812], [4.439, 0.126, 7.739], [3.077, 3.202, 12.922], [9.932, 1.533, 7.394], [8.624, 5.264, 11.193], [9.38, 9.948, 13.72], [6.091, 8.701, 13.328], [4.771, 2.489, 8.916], [1.547, 3.237, 16.562], [5.037, 4.49, 10.587], [3.667, 1.329, 8.54], [3.982, 0.082, 12.691], [2.744, 3.464, 5.467], [8.448, 7.494, 6.693], [0.711, 6.629, 9.33], [1.288, 4.494, 15.56], [3.612, 7.319, 6.423], [3.526, 8.511, 14.946], [7.721, 10.218, 5.954], [0.664, 5.128, 5.774], [2.115, 6.365, 8.471], [6.062, 6.389, 8.161], [2.059, 8.891, 11.923], [2.249, 4.91, 6.015], [8.604, 1.15, 8.248], [9.87, 1.815, 5.79], [3.14, 6.282, 9.778], [8.786, 0.644, 9.755], [8.544, 6.567, 10.136], [9.361, 3.34, 5.453], [0.924, 1.578, 5.326], [7.606, 2.42, 8.063], [9.434, 7.773, 7.97], [8.337, 8.736, 5.652], [9.761, 7.377, 9.454], [4.711, 6.505, 7.301], [9.945, 8.7, 10.466], [7.852, 10.403, 7.567], [8.712, 10.293, 12.244], [9.651, 4.77, 6.196], [9.295, 4.494, 7.769], [3.399, 2.724, 11.391], [6.132, 10.405, 5.609], [3.072, 6.178, 5.367], [7.573, 5.174, 12.468], [4.128, 8.732, 5.837], [7.008, 7.414, 7.386], [8.808, 6.131, 5.862], [6.715, 4.896, 8.151], [2.352, 7.602, 7.432], [1.581, 7.52, 19.153], [8.712, 0.802, 5.211], [4.058, 5.593, 17.995], [2.51, 1.845, 7.522], [9.707, 8.366, 13.69], [0.426, 0.597, 11.135], [10.084, 5.533, 11.83], [8.654, 1.714, 23.716], [3.296, 6.804, 19.461], [8.692, 0.197, 19.675], [3.823, 8.049, 17.459], [5.929, 2.019, 11.422], [8.624, 3.465, 21.761], [9.954, 5.186, 20.131], [7.592, 4.867, 18.986], [0.97, 8.7, 23.789], [6.924, 9.909, 19.644], [5.57, 3.408, 17.911], [7.662, 1.785, 18.647], [4.779, 5.202, 22.246], [8.658, 8.706, 23.725], [8.622, 10.453, 21.769], [5.65, 7.124, 15.856], [5.899, 3.456, 21.949], [3.409, 1.707, 23.728], [8.627, 6.964, 21.76], [7.058, 2.216, 15.498], [0.654, 6.958, 21.96], [0.587, 3.528, 19.67], [1.25, 1.877, 15.669], [4.99, 4.907, 20.181], [3.41, 8.697, 23.716], [7.368, 6.955, 23.342], [6.785, 7.296, 18.654], [10.034, 5.21, 22.247], [2.184, 4.878, 19.673], [9.548, 7.115, 17.781], [7.363, 3.46, 23.342], [3.375, 6.936, 21.768], [8.59, 6.659, 19.47], [3.167, 0.43, 19.696], [10.034, 8.705, 22.258], [3.369, 10.459, 21.771], [3.37, 3.446, 21.762], [3.408, 5.193, 23.722], [10.035, 1.708, 22.254], [0.968, 1.708, 23.784], [0.965, 5.208, 23.78], [7.366, 10.457, 23.35], [5.682, 9.039, 18.46], [0.449, 3.377, 17.707], [0.647, 3.458, 21.963], [2.119, 10.454, 23.359], [6.219, 8.703, 23.773], [0.648, 10.455, 21.976], [3.719, 3.697, 19.127], [5.06, 2.874, 15.844], [6.213, 5.206, 23.771], [2.269, 2.238, 19.568], [8.655, 5.214, 23.712], [6.666, 3.229, 19.638], [2.34, 0.398, 11.594], [9.77, 2.799, 14.096], [3.115, 3.104, 17.0], [2.118, 6.95, 23.352], [0.352, 8.766, 18.271], [0.826, 8.728, 16.354], [4.778, 1.707, 22.251], [9.589, 8.744, 20.016], [6.216, 1.713, 23.775], [4.852, 2.012, 20.102], [6.509, 9.858, 16.821], [4.786, 8.701, 22.249], [7.813, 0.687, 16.681], [5.894, 10.457, 21.965], [9.993, 1.792, 20.175], [2.118, 3.454, 23.35], [5.9, 6.952, 21.951], [3.394, 6.0, 15.346], [4.647, 1.0, 15.424], [1.12, 6.646, 14.184], [3.987, 8.483, 12.903], [4.317, 0.162, 18.172], [4.324, 8.624, 20.049], [8.359, 10.409, 14.851], [6.552, 6.7, 13.896], [6.087, 0.596, 13.364], [1.692, 10.256, 18.595], [6.127, 4.595, 15.327], [10.034, 7.205, 15.588], [2.844, 10.322, 16.33], [2.43, 4.678, 13.147], [4.289, 3.095, 13.936], [9.323, 10.314, 17.783], [6.115, 5.588, 17.41], [8.352, 6.048, 14.999], [8.033, 4.05, 14.371], [0.528, 7.368, 12.27], [4.584, 6.601, 12.086]]}, "structure_after_r2SCAN": {"cell_angstrom": [10.5, 10.5, 29.0], "elements": "Si Si Si O Si O Si O O O O Si Si Si Si O O Si O Si Si O O Si O Si O O Si O O Si O Si O Si Si O Si Si Si O O O O O O O O Si O O O O Si O O O O O O O O O O O O O O O O O O Hf Hf O O O O O O O O O Hf O O O O O O O O Hf O O O Hf O Hf O O Hf O Hf Hf Hf O O O Hf O O Hf Hf O O Hf O O Hf Hf O O O Hf Hf O O Hf Hf O Hf O O O O Hf Hf O O Hf O O O O Lu O O O Lu Pm O O Lu Pm O O O Lu O Lu Lu O", "tags": "10111100011101110101110110100110100001000111000001010100100100000101011121111211211122212221211122121122112222222211222211212111121121211212122111111111111111111111", "positions_angstrom": [[2.294, 5.421, 14.297], [4.583, 10.281, 6.136], [4.602, 6.01, 10.549], [0.498, 0.204, 13.687], [0.67, 1.781, 14.084], [8.363, 3.989, 10.102], [7.96, 3.932, 8.522], [3.571, 0.845, 5.378], [2.392, 4.998, 7.64], [1.862, 2.158, 12.996], [5.704, 6.837, 9.664], [9.664, 10.335, 10.768], [2.43, 1.911, 5.895], [4.202, 7.345, 15.78], [4.995, 2.865, 10.536], [3.057, 0.555, 9.782], [4.439, 0.126, 7.739], [3.105, 3.249, 12.763], [9.932, 1.533, 7.394], [8.709, 5.22, 11.136], [9.573, 9.89, 13.546], [6.251, 8.734, 13.128], [4.771, 2.489, 8.916], [1.77, 3.163, 16.328], [5.105, 4.482, 10.538], [3.667, 1.329, 8.54], [4.107, 0.119, 12.557], [2.744, 3.464, 5.467], [8.448, 7.494, 6.693], [0.735, 6.655, 9.359], [1.548, 4.316, 15.209], [3.612, 7.319, 6.423], [3.678, 8.5, 14.75], [7.721, 10.218, 5.954], [0.664, 5.128, 5.774], [2.115, 6.365, 8.471], [6.062, 6.389, 8.161], [2.181, 8.869, 11.794], [2.249, 4.91, 6.015], [8.604, 1.15, 8.248], [9.87, 1.815, 5.79], [3.149, 6.262, 9.785], [8.767, 0.649, 9.741], [8.591, 6.554, 10.137], [9.361, 3.34, 5.453], [0.924, 1.578, 5.326], [7.606, 2.42, 8.063], [9.434, 7.773, 7.97], [8.337, 8.736, 5.652], [9.772, 7.398, 9.446], [4.711, 6.505, 7.301], [9.989, 8.72, 10.41], [7.852, 10.403, 7.567], [8.809, 10.337, 12.163], [9.651, 4.77, 6.196], [9.295, 4.494, 7.769], [3.486, 2.694, 11.291], [6.132, 10.405, 5.609], [3.072, 6.178, 5.367], [7.633, 5.146, 12.366], [4.128, 8.732, 5.837], [7.008, 7.414, 7.386], [8.808, 6.131, 5.862], [6.715, 4.896, 8.151], [2.352, 7.602, 7.432], [1.79, 7.584, 18.894], [8.712, 0.802, 5.211], [4.276, 5.646, 17.695], [2.51, 1.845, 7.522], [9.886, 8.313, 13.424], [0.51, 0.613, 10.95], [10.167, 5.417, 11.77], [8.877, 1.77, 23.41], [3.5, 6.862, 19.161], [8.911, 0.249, 19.385], [3.977, 8.092, 17.223], [6.04, 2.047, 11.407], [8.847, 3.521, 21.456], [10.185, 5.24, 19.832], [7.826, 4.899, 18.719], [1.192, 8.756, 23.484], [7.134, 9.968, 19.342], [5.783, 3.434, 17.656], [7.88, 1.83, 18.367], [5.001, 5.258, 21.94], [8.88, 8.762, 23.42], [8.844, 10.509, 21.464], [5.794, 7.128, 15.632], [6.121, 3.512, 21.644], [3.631, 1.763, 23.422], [8.85, 7.02, 21.454], [7.179, 2.138, 15.165], [0.877, 7.015, 21.654], [0.817, 3.573, 19.388], [1.479, 1.732, 15.532], [5.23, 4.955, 19.88], [3.632, 8.753, 23.41], [7.591, 7.011, 23.036], [7.018, 7.332, 18.36], [10.257, 5.266, 21.941], [2.407, 4.929, 19.379], [9.78, 7.16, 17.526], [7.585, 3.516, 23.036], [3.598, 6.992, 21.462], [8.818, 6.705, 19.196], [3.413, 0.462, 19.391], [10.257, 8.761, 21.953], [3.591, 10.515, 21.465], [3.592, 3.503, 21.456], [3.63, 5.249, 23.416], [10.257, 1.764, 21.948], [1.19, 1.764, 23.478], [1.187, 5.264, 23.474], [7.588, 10.513, 23.044], [5.918, 9.066, 18.175], [0.648, 3.414, 17.428], [0.869, 3.514, 21.658], [2.342, 10.51, 23.053], [6.441, 8.759, 23.468], [0.87, 10.511, 21.67], [3.936, 3.731, 18.874], [5.195, 2.852, 15.628], [6.436, 5.262, 23.465], [2.482, 2.275, 19.302], [8.877, 5.27, 23.407], [6.893, 3.278, 19.365], [2.388, 0.388, 11.565], [9.87, 2.663, 14.118], [3.321, 3.086, 16.802], [2.34, 7.006, 23.047], [0.575, 8.837, 17.986], [1.027, 8.771, 16.073], [5.0, 1.763, 21.946], [9.811, 8.798, 19.732], [6.438, 1.769, 23.469], [5.067, 2.042, 19.815], [6.715, 9.883, 16.531], [5.008, 8.757, 21.943], [8.011, 0.719, 16.43], [6.116, 10.513, 21.659], [10.213, 1.844, 19.874], [2.341, 3.51, 23.045], [6.123, 7.008, 21.645], [3.541, 5.985, 15.124], [4.788, 0.991, 15.138], [1.257, 6.611, 14.025], [4.146, 8.527, 12.723], [4.541, 0.199, 17.856], [4.54, 8.703, 19.758], [8.61, 10.304, 14.726], [6.694, 6.722, 13.7], [6.219, 0.56, 13.258], [1.937, 10.308, 18.271], [6.293, 4.552, 15.128], [10.179, 7.236, 15.371], [3.064, 10.261, 16.118], [2.52, 4.772, 12.809], [4.222, 3.221, 13.879], [9.549, 10.357, 17.513], [6.346, 5.592, 17.145], [8.489, 6.044, 14.857], [8.184, 4.027, 14.215], [0.751, 7.251, 12.061], [4.677, 6.569, 12.058]]}, "notes_on_the_results": {"known_limit": "Where our DFT code holds a lanthanide's 4f shell in the core, it uses pslibrary's PAW files with an added f projector. That projector was set by agreement with VASP, so a repeat in VASP isn't wholly independent. "}, "run_times": ["melt and quench of 2 cells with the learned potential PET-MAD, 64 runs (164 atoms): 2,552 to 5,030 s each on 4 vCPUs (AMD EPYC, Intel Xeon).", "r²SCAN relaxation in our DFT code, 128 runs (164 atoms): 147 to 1,136 s each on 16 vCPUs (AMD EPYC, Intel Xeon).", "HSE06 single point in our DFT code, 4 runs (164 atoms): 464 to 1,301 s each on 16 vCPUs (AMD EPYC, Intel Xeon)."]}